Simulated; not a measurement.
{"formula": "NbCr2", "space_group": "Fd-3m", "property": "the elastic constants, and the bulk, shear and Young's moduli", "method": {"name": "small strains, starting from the crystal as relaxed in optB88-vdW", "program": "VASP 6.6.1", "run_in": "optB88-vdW", "as_run": ["VASP strained the relaxed crystal, in optB88-vdW."], "in_general": "The cell is strained slightly along each independent direction, its atoms are relaxed, and the elastic constants are read from the stresses, in the ground state's own method and magnetic order. The moduli are Hill's means for a dense polycrystal at 0 K. They say how a perfect crystal gives at first, and nothing of when it yields or breaks. Our DFT code, VASP or ABINIT gives the forces and stresses, and our own scripts fit the constants to them. Outside our DFT code they also relax the atoms, and they correct VASP's stress for its cutoff."}, "notes": ["VASP strained the relaxed crystal, in optB88-vdW."], "structure": {"origin_choice": 2, "cell": {"a": 6.93}, "sites": [["Nb", "8a", 0.125, 0.125, 0.125], ["Cr", "16d", 0.5, 0.5, 0.5]], "relaxed_in": "optB88-vdW", "starting_structure": "a measured one from the Crystallography Open Database"}, "values": {"bulk_modulus_in_GPa": 231, "shear_modulus_in_GPa": 52, "Young's_modulus_in_GPa": 144}, "notes_on_the_results": {"notes": ["Elastic constants in GPa (atoms relaxed under strains of about 2%): C₁₁ = 289, C₁₂ = 202, C₄₄ = 57.9.", "A polycrystal, by Hill's mean: bulk modulus 231 GPa, shear modulus 51.5 GPa, Young's modulus 144 GPa, Poisson's ratio 0.40."]}, "run_times": {"this_calculation": ["The learned potential PET-OMat, finite-difference Hessian to precondition DFT's relaxation, 2 runs (6 atoms): 7 to 8 s each on 4 vCPUs (AMD EPYC).", "VASP, optB88-vdW relaxation in a fixed cell for the elastic constants, 2 runs (6 atoms, 14×14×14 k-mesh, 3 steps): 15 to 18 min each on 16 vCPUs (AMD EPYC).", "Together these used 8.9 vCPU-hours."]}}